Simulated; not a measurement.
{"formula": "Nd(SO4)(OH)", "space_group": "P2_1/c", "property": "point defect", "of": {"defect": "interstitial Nd"}, "method": {"name": "r²SCAN supercell at one k-point, searched from several starting structures in PBEsol, corrected for its size, and set against HSE06's band edges, with the 4f electrons of Nd held in the core, as many as Nd³⁺ has", "program": "VASP 6.6.1, with our DFT code for the band edges and the permittivity, and pydefect 0.10.1 for the correction", "known_error": "This sort of defect wasn't checked systematically, but donors' levels deeper than 0.1 eV were 0.4 eV from measured ones on average, and anion vacancies' 0.6 eV; any level at which the 4f shell of Nd gains or loses an electron is missing, and so is any charge that needs one; formation energies were 0.5 eV off for Schottky and Frenkel pairs, nearly all in halides, and a like calculation of neutral oxygen vacancies was 0.8 eV off."}, "notes": ["Charges from +3 to −3 were calculated, in a supercell of 128 atoms whose images lie 9.6 Å apart. There, at one mean-value k-point, away from Γ, VASP relaxed 17 defect structures with PBEsol, and then, with r²SCAN, the best at each charge that the defect held. A relaxation stops, often at its first step in the second functional, once it is predicted to gain under 4 meV more in the first or 8 meV in the second, and that gain is counted. One that runs out of steps may have up to 50 meV left. The size correction (after Kumagai and Oba) uses a static permittivity of 7.7 to 10.5 by axis.", "Each charge's spin was chosen at a k-point that splits degenerate levels, and in PBEsol unless another came close there, so a higher one may be the true one. Only its likeliest places were calculated, so a lower one may have been missed. Only the nearest neighbours are listed, so longer bonds may be left out.", "The remaining notes are on the crystal's structure and ground state.", "Nd is calculated as trivalent, with its 4f electrons held in the core, so their moment and levels are left out. Its PAW file is pslibrary's, regenerated with an added f projector that was set by agreement with VASP.", "The gap in r²SCAN is usually too narrow, but the 4f levels that are left out, above all Pr's and Tb's, can really lie inside a wide gap, and make the real one narrower still."], "caution": "Some of these results are doubtful; see the notes after them.", "structure": {"cell": {"a": 4.491, "b": 12.491, "c": 7.043, "beta": 111.34}, "sites": [["Nd", "4e", 0.1642, 0.0644, 0.3019], ["H", "4e", 0.2101, 0.6543, 0.9742], ["S", "4e", 0.4052, 0.1455, 0.8869], ["O", "4e", 0.198, 0.0687, 0.9488], ["O", "4e", 0.2278, 0.2455, 0.8185], ["O", "4e", 0.2363, 0.5852, 0.0413], ["O", "4e", 0.3014, 0.6654, 0.4386], ["O", "4e", 0.4717, 0.0963, 0.7157]], "relaxed_in": "r²SCAN", "starting_structure": "a measured one from the Crystallography Open Database"}, "values": {"stable_charges": null, "transition_levels": null, "formation_energy_with_fermi_level_at_valence_band_top_eV": null, "formation_energy_with_fermi_level_in_mid_gap_eV": null}, "ground_state": {"method": "r²SCAN", "program": "our DFT code", "energy_above_hull_meV_per_atom": 0, "magnetic_order_without_4f_moments": "none"}, "notes_on_the_results": {"notes": ["The band edges are HSE06's, by our DFT code, 7.4 eV apart. Aligned by the mean electrostatic potential, HSE06's valence-band top lies 0.83 eV below r²SCAN's, and its conduction-band bottom 0.35 eV above r²SCAN's, whose gap is 6.21 eV with the supercell's settings. The 4f electrons of Nd are held in the core, so any band edge, level or trapping that they would bring is left out. Unless it is said below, a deep level stays put while those edges move, so its depth changes by that edge's shift.", "The defect's levels aren't settled, since at a charge of −1 a run didn't finish or didn't settle.", "The study goes on without counting those runs of the defect, so none of the numbers below is settled. As the Fermi level rises through the gap, the defect's charge goes from +3 to +1, then −1, then −2. (+3/+1) lies 3.86 eV above the valence-band top and 3.53 eV below the conduction-band bottom. It takes more than one electron at once (negative U), and there the charge +2 lies 0.75 eV higher. (+1/−1) lies 4.55 eV above the valence-band top and 2.84 eV below the conduction-band bottom. It takes more than one electron at once (negative U), and there the charge 0 lies 0.58 eV higher. (−1/−2) lies 6.79 eV above the valence-band top and 0.60 eV below the conduction-band bottom.", "At a charge of +3, it has 9 O at 2.27 to 2.68 Å, 1 H at 2.49 Å and 1 S at 2.74 Å, and one H atom has moved 1.2 Å away from it. At a charge of +1, it has 5 O at 2.14 to 2.59 Å, 1 H at 2.37 Å and 1 S at 2.58 Å, and one H atom has moved 1.6 Å away from it. At a charge of −1, it has 6 O at 2.18 to 2.65 Å and 1 H at 2.26 Å, and one H atom has moved 1.4 Å off its site. At a charge of −2, with one unpaired electron and 69% of the atoms' spin on two Nd and one S, it has 7 O at 2.18 to 2.65 Å and 1 H at 2.27 Å, and 2 O atoms have moved 1.0 to 1.4 Å off their sites.", "Formation energy, not settled: 6.03 eV with the Fermi level in mid-gap (−5.05 eV at the valence-band top and 3.79 eV at the conduction-band bottom), under the conditions of growth that favour the defect most, with a chemical potential, counted from the element at 0 K, of −6.46 eV for Nd, in equilibrium with H₂ gas at 1000 K and 1 bar, elemental S and solid Nd₂O₂(SO₄) (structure by analogy). Under the conditions that favour it least, it costs 2.42 eV more. Where the energy is below zero, the defect would form until it had moved the Fermi level.", "At a charge of −2 the defect can capture a hole from the valence-band top, which frees 6.79 eV. Its luminescence isn't settled, since its levels aren't, so these numbers are only for information. The atoms then move, by 5.4 amu^½ Å in mass-weighted distance, and give 1.17 eV to phonons, so the emission peaks at 5.62 eV. Of that relaxation, 0.33 eV is the correction for the cell's size, mostly for the ions' polarisation beyond it. The motion and its forces are only those within the cell. By the forces that set off that motion, the phonons' mean energy is 74 meV, and so the Huang–Rhys factor is 16. That makes the band 0.69 eV wide at half its height in the cold, and 0.73 eV at 300 K. The two states' parabolas cross 6.8 eV up, which is the classical barrier to capture without light. Any error in HSE06's gap passes into these energies.", "At a charge of −1 at least one starting structure didn't settle, or rearranged the whole cell, and is left out."]}, "run_times": {"this_property": ["Our DFT code, r²SCAN single point (32 atoms, 24 k-points): 28 s on 4 vCPUs (Intel Xeon).", "Our DFT code, HSE06 single point with band energies (32 atoms, 12 k-points, bands at 4 k-points): 2.2 min on 16 vCPUs (Intel Xeon).", "Our DFT code, r²SCAN single point with band energies (32 atoms, 56 k-points, bands at 4 k-points): 10 s on 16 vCPUs (Intel Xeon).", "Our DFT code, r²SCAN DFPT Γ-point phonons, permittivity and Born charges with their ground state (32 atoms, 24 k-points): 18 min on 16 vCPUs (Intel Xeon).", "pydefect, finite-size charge corrections, 26 runs: 2 to 5 s each on 4 vCPUs, summing to 76 s.", "Its runs, timed or not, include those on the perfect crystal, and any on an element, but not those behind its hull of competing phases."]}}